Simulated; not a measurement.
{"formula": "EuI2", "space_group": "Pnma", "property": "relaxed structure and formation energy", "method": {"name": "r²SCAN+rVV10", "program": "our DFT code", "known_error": "On compounds with a large volume per atom in our tests, it missed measured formation enthalpies by 0.06 eV per atom and volumes by 1.7% on average. Its competing phases and elements may have used any of our builds. Put on one zero, their energies agreed within 0.13 meV per atom in nine of ten, but about one magnetic run in fifty ended in another state."}, "notes": ["A learned potential took the relaxation's first steps, and DFT finished it. No distortion of lower symmetry was looked for, except any that an order of spins or orbitals brings, so the crystal may be unstable against one.", "The values with spin–orbit coupling rest on a further run, with no atom moved and the spins started along c. All the others leave it out. In our tests on six compounds, our DFT code and VASP differed by 0.01 eV per atom on average in the coupling's effect on the formation energy.", "The hull is built from a list of measured and predicted phases of these elements, in the same method. Most of those were relaxed by a learned potential and then loosely by DFT, which in a few left the potential's cell as it was.", "A label such as I1 counts that element's sites, in the structure's order.", "r²SCAN can make the volume of a compound of divalent Eu 5% too small.", "With spin–orbit coupling a gap in r²SCAN+rVV10 is usually too narrow, so it needn't be nearer the real one than the gap without.", "r²SCAN+rVV10 can choose the wrong magnetic order, or give one to a crystal that really has none."], "values": {"formation_energy_eV_per_atom": -1.856, "energy_above_hull_meV_per_atom": 0, "cohesive_energy_eV_per_atom": 3.62, "band_gap_eV": 1.23, "gap_is_direct": true, "least_direct_gap_eV": 1.23, "density_g_per_cm3": 5.53, "volume_Å3_per_atom": 40.64, "magnetic_order": "ferromagnetic", "kind_of_order_is_decided_in_this_method": true, "net_moment_μB_per_formula_unit": 7.0, "formation_energy_with_spin_orbit_eV_per_atom": -1.833, "band_gap_with_spin_orbit_eV": 0.99, "dimensions_of_bonding": 3, "is_polar": false, "nearest_neighbours_Å": {"Eu–I": 3.26}, "neighbours": {"Eu": "7 I at 3.26 to 3.41 Å", "I1": "3 Eu (2 at 3.26 and 1 at 3.28 Å)", "I2": "4 Eu (2 at 3.32, 1 at 3.37 and 1 at 3.41 Å)"}, "lowest_mixture_of_other_formulas": [{"formula": "Eu2I5", "space_group": "P2_1/m", "share_of_atoms": 0.778, "formation_energy_eV_per_atom": -1.647, "structure_is_by_analogy": true}, {"formula": "EuI", "space_group": "P-6m2", "share_of_atoms": 0.222, "formation_energy_eV_per_atom": -1.441, "structure_is_by_analogy": true}], "energy_above_that_mixture_meV_per_atom": -255}, "measured": ["Measured at 293 K: a = 12.267 Å, b = 4.887 Å and c = 8.370 Å (Krings et al., Acta Crystallographica C, 2009; COD 2017368). The relaxed volume is 2.8% smaller. In the measured cell, the relaxed fractional coordinates put every atom within 0.08 Å of its measured place.", "Measured on EuI2 (phase not stated): density 5.5 g/cm³ (298 K).", "Measured on EuI2 (P21/c): formation enthalpy -574.6 kJ/mol (298 K, Knudsen effusion).", "Measured: volume 41.82 Å³/atom (293 K, diffraction)."], "structure": {"cell": {"a": 12.216, "b": 4.788, "c": 8.337}, "sites": [["Eu", "4c", 0.1729, 0.25, 0.129], ["I", "4c", 0.3815, 0.25, 0.8815], ["I", "4c", 0.3938, 0.25, 0.3712]], "relaxed_in": "r²SCAN+rVV10", "before_relaxation": {"source": "a measured one from the Crystallography Open Database", "space_group": "Pnma", "cell": {"a": 12.267, "b": 4.887, "c": 8.37}, "sites": [["Eu", "4c", 0.1713, 0.25, 0.131], ["I", "4c", 0.3852, 0.25, 0.879], ["I", "4c", 0.3883, 0.25, 0.366]]}}, "notes_on_the_results": {"notes": ["Through its 7 I, Eu shares edges with 8 Eu, and corners with 2 Eu.", "The formation energy is relative to distorted bcc Eu (antiferromagnetic in r²SCAN+rVV10) and solid I₂.", "Another structure of this formula, a measured one (COD 9008162) in space group P2_1/c, lies 5 meV per atom above the crystal, which counts as a tie, and its volume is about 2% smaller.", "The relaxed crystal is itself among the listed phases, one from the Materials Project, and the Materials Project or the COD lists a sample in its space group.", "The band gap is direct, at Γ. Both edges of the gap belong to the majority spin. r²SCAN puts europium's filled 4f states too high, so the real gap may be much wider than r²SCAN's."]}, "run_times": {"relaxation_and_ground_state": ["Our DFT code, r²SCAN+rVV10 single point, 8 runs (12 atoms, spin-polarised): from 20 s (24 k-points, light settings) to 44 s (24 k-points) on 4 vCPUs (AMD EPYC), summing to 3.8 min.", "Our DFT code, r²SCAN+rVV10 single point, 5 runs (24 atoms, spin-polarised, light settings): from 12 s (15 k-points) to 14 s (12 k-points) on 16 vCPUs (AMD EPYC), summing to 65 s.", "Our DFT code, r²SCAN+rVV10 relaxation, 4 runs (12 atoms, spin-polarised): from 20 s (24 k-points, 5 steps) to 34 s (96 k-points, 2 steps) on 16 vCPUs (AMD EPYC), summing to 1.8 min.", "Our DFT code, r²SCAN+rVV10 single point with band energies, 3 runs (12 atoms, spin-polarised): from 15 s (16 k-points, bands at 16 k-points) to 34 s (96 k-points, bands at 54 k-points) on 16 vCPUs (AMD EPYC), summing to 78 s.", "Our DFT code, r²SCAN+rVV10+SOC single point with band energies, 2 runs (12 atoms, 16 k-points): 4.3 min (bands at 16 k-points) and 19 min (with a search for the band edges over many further k-points) on 16 vCPUs (AMD EPYC).", "Together these used 7.6 vCPU-hours."]}}